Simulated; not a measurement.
{"formula": "ThSe", "space_group": "Pm-3m", "property": "relaxed structure and formation energy", "method": {"name": "r²SCAN", "program": "our DFT code", "known_error": "On compounds other than oxides and halides in our tests, it missed measured formation enthalpies by 0.06 eV per atom and volumes by 1.6% on average. Its competing phases and elements may have used any of our builds. Put on one zero, their energies agreed within 0.13 meV per atom in nine of ten, but about one magnetic run in fifty ended in another state."}, "notes": ["A learned potential took the relaxation's first steps, and DFT finished it. No distortion of lower symmetry was looked for, except any that an order of spins or orbitals brings, so the crystal may be unstable against one.", "The values with spin–orbit coupling rest on a further run, with no atom moved. All the others leave it out. In our tests on ThN and ThTe, the coupling raised the formation energy by 0.01 eV per atom in our DFT code, but by 0.06 and 0.03 in VASP.", "The hull is built from a list of measured and predicted phases of these elements, in the same method. Most of those were relaxed by a learned potential and then loosely by DFT, which in a few left the potential's cell as it was.", "In our tests the cohesive energies of Th to Cm missed by up to 1 eV per atom.", "The states at the Fermi level are averaged over about 0.1 eV.", "The formation energy is relative to fcc Th and trigonal Se.", "A real form can lie above another if it is made at high pressure or temperature. DFT can also misrank two forms, as r²SCAN puts rutile above anatase, and hcp Co above bcc.", "Thorium has no stable isotope, so this crystal is radioactive."], "values": {"formation_energy_eV_per_atom": -1.555, "energy_above_hull_meV_per_atom": 172, "cohesive_energy_eV_per_atom": 5.79, "band_gap_eV": 0.0, "states_at_fermi_level_per_eV_per_atom": 0.41, "unenhanced_sommerfeld_coefficient_mJ_per_K2_per_mol_of_atoms": 0.97, "density_g_per_cm3": 10.5, "volume_Å3_per_atom": 24.59, "magnetic_order": "none", "formation_energy_with_spin_orbit_eV_per_atom": -1.545, "band_gap_with_spin_orbit_eV": 0.0, "states_at_fermi_level_with_spin_orbit_per_eV_per_atom": 0.4, "dimensions_of_bonding": 3, "is_polar": false, "nearest_neighbours_Å": {"Th–Se": 3.17}, "neighbours": {"Th": "8 Se at 3.17 Å and 6 Th at 3.66 Å [ThSe₈ cube]", "Se": "8 Th at 3.17 Å"}, "lowest_mixture_of_other_formulas": [{"formula": "Th5Se6", "space_group": "C2/m", "share_of_atoms": 0.917, "formation_energy_eV_per_atom": -1.821, "structure_is_from": "Alexandria"}, {"formula": "Th", "share_of_atoms": 0.083}], "energy_above_that_mixture_meV_per_atom": 114}, "measured": ["Measured on SeTh (Fm-3m): band gap 0 eV (a metal, no gap).", "Measured on ThSe (NaCl type, Fm-3m): density 10.18 g/cm³ (X-ray density, X-ray diffraction).", "Measured on ThSe (NaCl type, Fm-3m): density 10.2 g/cm³ (X-ray density, X-ray diffraction).", "Measured on ThSe (Fm-3m): volume 25.35 Å³/atom (diffraction)."], "structure": {"cell": {"a": 3.664}, "sites": [["Th", "1a", 0, 0, 0], ["Se", "1b", 0.5, 0.5, 0.5]], "relaxed_in": "r²SCAN", "before_relaxation": {"source": "a calculated one from the Materials Project", "space_group": "Pm-3m", "cell": {"a": 3.658}, "sites": [["Th", "1a", 0, 0, 0], ["Se", "1b", 0.5, 0.5, 0.5]]}}, "notes_on_the_results": {"notes": ["Through its 8 Se, Th shares faces with 6 Th, edges with 12 Th, and corners with 8 Th.", "The crystal lies 172 meV per atom above another structure of this formula, one from our own calculations in space group P4/nmm. That structure has a formation energy of −1.727 eV per atom and 26.3 Å³ per atom, and is listed with 4 atoms in its primitive cell. On its own mesh of k-points, that structure's gap is zero in r²SCAN.", "The relaxed crystal is itself among the listed phases, one from the Materials Project, and the Materials Project or the COD lists a sample in its space group.", "No lower state came from starting with parallel or opposed spins."]}, "run_times": {"relaxation_and_ground_state": ["Our DFT code, r²SCAN single point, 8 runs: from 5 s (2 atoms, 256 k-points, spin-polarised) to 12 s (4 atoms, 512 k-points, spin-polarised, light settings) on 4 vCPUs (AMD EPYC), summing to 59 s.", "Our DFT code, r²SCAN relaxation, 2 runs (2 atoms, 4 steps): 8 s (2,048 k-points) and 11 s (4,394 k-points) on 4 vCPUs (AMD EPYC).", "Our DFT code, r²SCAN single point with band energies (2 atoms, 864 k-points, bands at 176 k-points): 6 s on 4 vCPUs (AMD EPYC).", "Our DFT code, r²SCAN single point with density of states (2 atoms, 2,916 k-points): 8 s on 4 vCPUs (AMD EPYC).", "Our DFT code, r²SCAN+SOC single point with density of states (2 atoms, 2,916 k-points): 14 s on 4 vCPUs (AMD EPYC).", "Together these used 7.1 vCPU-minutes."]}}